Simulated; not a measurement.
{"formula": "Y3BC3", "space_group": "P4/mmm", "property": "optical response and colour of a metal", "method": {"name": "r²SCAN", "program": "dft", "known_error": "In our tests on 21 metals, its reflectance near 633 nm missed the measured one by 4 percentage points in the median, but by 19 to 28 in copper, TiN and AuAl₂, and in an earlier test by 38 in VN."}, "notes": ["The spectrum is that of independent particles, without local fields or spin–orbit coupling. The free electrons' damping isn't calculated, but taken as 0.1 eV. The transitions between bands are smeared by 0.1 eV, and their lifetimes, which would smooth peaks and dips, are left out.", "A reflectance is a flat surface's at normal incidence, and the colour is that of its mirror reflection in daylight. They and ε are means over polarisations. The film is free-standing and has that mean ε, and the sunlight is AM1.5G. The sphere is far smaller than the wavelength, and a value for a range is a mean over photon energy. The dip is the lowest clear local minimum from 390 to 750 nm, and its place is only rough.", "The lowest plasmon is taken as the first energy at which ε₁ rises through zero with an ε₂ under 2, or under 5 if that zero is sharp. The strongest peak of energy loss can lie far higher. Over 8 eV ε₁ often grazes zero, so the plasmon can be many eV wide, and another zero could have counted. Its energy hasn't been tested against measurement."], "values": {"unscreened_plasma_energy_of_free_electrons_eV": 2.02, "least_unscreened_plasma_energy_over_polarisations_eV": 1.93, "polarisation_of_plasmon_and_onset": "along c", "lowest_plasmon_eV": 13.64, "interband_onset_eV": 0.64, "reflectance_percent": {"450 nm": 29, "550 nm": 27, "633 nm": 30, "650 nm": 30}, "permittivity_at_633_nm": {"ε1": 5.8, "ε2": 7.3}, "dip_in_reflectance": {"wavelength_nm": 560, "reflectance_percent": 27}, "interband_ε2": {"0.5 eV": 8.0, "0.75 eV": 4.5, "1 eV": 8.2, "1.25 eV": 11, "1.5 eV": 11, "2 eV": 7.0, "3 eV": 7.8, "5 eV": 6.9}, "colour_CIELAB": {"L*": 60, "a*": 3, "b*": -2, "C*": 4}, "sunlight_absorbed_by_an_opaque_piece_percent": 67, "daylight_through_a_10_nm_film_percent": 49, "width_of_hyperbolic_range_eV": 0.0, "absorption_of_a_small_sphere_in_water_um2_per_um3": {"400 to 700 nm": 11, "700 to 1350 nm": 6.3}, "mean_interband_ε2_from_800_to_2500_nm": 8.1}, "structure": {"cell": {"a": 3.629, "c": 8.112}, "sites": [["Y", "1a", 0, 0, 0], ["Y", "2h", 0.5, 0.5, 0.2892], ["B", "1b", 0, 0, 0.5], ["C", "1c", 0.5, 0.5, 0], ["C", "2g", 0, 0, 0.3197]], "relaxed_in": "r²SCAN", "starting_structure": "a calculated one, made by putting other elements into a structure from the Materials Project or the Crystallography Open Database and relaxing it with the learned potential PET-OMat"}, "ground_state": {"method": "r²SCAN", "program": "dft", "energy_above_hull_meV_per_atom": 10, "magnetic_order": "none"}, "notes_on_the_results": {"notes": ["The free electrons' plasma energy is 2.02 eV (1.9 across c and 2.2 along c). The plasmon is given for light polarised along c, where the crystal conducts best. That polarisation's ε₁ first rises through zero at 0.45 eV, but with an ε₂ of 5.2 that is too damped to count as a plasmon. The lowest zero that is sharp, or has little loss, is the plasmon at 13.64 eV.", "Up to 8 eV, the mean ε₂ of the transitions between bands has local peaks of 11 at 1.4 eV, 8.1 at 3.2 eV and 7.1 at 4.9 eV. For light polarised along c, the ε₂ of the transitions between bands first reaches 1 at 0.64 eV. A clear window, in which it stays under 1 just above the plasmon, is looked for only where the plasmon lies under 5 eV.", "At 633 nm, depending on the polarisation, it reflects 27% across c and 36% along c, a contrast of 8 points by the unrounded values.", "Between 0.5 and 5 eV, a small sphere of it in water absorbs with its most prominent peak at 2.04 eV, where its cross-section for each volume is 12 μm² per μm³ and ε is 3.6 + 5.3i for the polarisation that absorbs most. By 5 eV that cross-section has risen further, to 51. The sphere's plasmon needs ε₁ near −3.5 and a small ε₂.", "From 3.33 eV to 5.47 eV, ε₁ is negative for one polarisation and positive for another, and that is the widest of several such stretches. But to count as hyperbolic it has to be larger in size than ε₂ in both, and no such range is 0.05 eV wide. Within that stretch it comes nearest at 3.76 eV, where ε is 6.1 + 4.6i across c and −4.1 + 9.3i along c.", "The remaining notes are on the crystal's structure and ground state.", "The crystal lies 10 meV per atom above another structure of this formula, one built by analogy with a form of Lu₃BC₃, in space group Cmcm."]}, "run_times": {"this_property": ["r²SCAN single point with independent-particle optics (7 atoms, 576 k-points, 74 bands, k·p interpolation between the k-points): 38 s on 4 vCPUs (AMD EPYC)."]}}